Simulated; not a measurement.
{"formula": "MgPd5Se", "space_group": "P4/mmm", "property": "optical response and colour of a metal", "method": {"name": "r²SCAN", "program": "dft", "known_error": "In our tests on 21 metals, its reflectance near 633 nm missed the measured one by 4 percentage points in the median, but by 19 to 28 in copper, TiN and AuAl₂, and in an earlier test by 38 in VN."}, "notes": ["The spectrum is that of independent particles, without local fields or spin–orbit coupling. The free electrons' damping isn't calculated, but taken as 0.1 eV. The transitions between bands are smeared by 0.1 eV, and their lifetimes, which would smooth peaks and dips, are left out.", "A reflectance is a flat surface's at normal incidence, and the colour is that of its mirror reflection in daylight. They and ε are means over polarisations. The film is free-standing and has that mean ε, and the sunlight is AM1.5G. The sphere is far smaller than the wavelength, and a value for a range is a mean over photon energy.", "The lowest plasmon is taken as the first energy at which ε₁ rises through zero with an ε₂ under 2, or under 5 if that zero is sharp."], "values": {"unscreened_plasma_energy_of_free_electrons_eV": 3.32, "least_unscreened_plasma_energy_over_polarisations_eV": 3.04, "polarisation_of_plasmon_and_onset": "along c", "lowest_plasmon_eV": null, "interband_onset_eV": null, "reflectance_percent": {"450 nm": 53, "550 nm": 58, "633 nm": 66, "650 nm": 67}, "permittivity_at_633_nm": {"ε1": -10, "ε2": 19}, "interband_ε2": {"0.5 eV": 25, "0.75 eV": 33, "1 eV": 47, "1.25 eV": 61, "1.5 eV": 46, "2 eV": 18, "3 eV": 12, "5 eV": 5.1}, "plasmonic_quality_−ε1/ε2_at_633_nm": 0.53, "colour_CIELAB": {"L*": 82, "a*": 3, "b*": 5, "C*": 6}, "sunlight_absorbed_by_an_opaque_piece_percent": 37, "daylight_through_a_10_nm_film_percent": 25, "width_of_hyperbolic_range_eV": 0.0, "absorption_of_a_small_sphere_in_water_um2_per_um3": {"400 to 700 nm": 18, "700 to 1350 nm": 2.8}, "mean_interband_ε2_from_800_to_2500_nm": 45}, "structure": {"cell": {"a": 3.991, "c": 7.02}, "sites": [["Mg", "1a", 0, 0, 0], ["Pd", "1c", 0.5, 0.5, 0], ["Pd", "4i", 0, 0.5, 0.2772], ["Se", "1d", 0.5, 0.5, 0.5]], "relaxed_in": "r²SCAN", "starting_structure": "a calculated one, made by putting other elements into a structure from the Materials Project or the Crystallography Open Database and relaxing it with the learned potential PET-OMat"}, "ground_state": {"method": "r²SCAN", "program": "dft", "energy_above_hull_meV_per_atom": 0, "magnetic_order": "none"}, "notes_on_the_results": {"notes": ["The free electrons' plasma energy is 3.32 eV (3.0 across c and 3.8 along c). The plasmon is given for light polarised along c, where the crystal conducts best. That polarisation's ε₁ first rises through zero at 0.48 eV, but with an ε₂ of 30 that is too damped to count as a plasmon. That polarisation has no plasmon up to 24 eV.", "Up to 8 eV, the mean ε₂ of the transitions between bands has a local peak of 63 at 1.2 eV. For light polarised along c, the ε₂ of the transitions between bands is already over 1 at 0.3 eV, the lowest energy that is looked at, so no onset is given.", "At 633 nm, depending on the polarisation, it reflects 67% across c and 62% along c, a contrast of 5 points.", "The absorption of a small sphere of it in water has no strong, clear peak between 0.5 and 5 eV, but rises to 82 μm² per μm³ by 5 eV. The sphere's plasmon needs ε₁ near −3.5 and a small ε₂.", "From 5.93 eV to 6.88 eV, ε₁ is negative for one polarisation and positive for another, and that is the widest of several such stretches. But to count as hyperbolic it has to be larger in size than ε₂ in both, and no such range is 0.05 eV wide. Within that stretch it comes nearest at 6.56 eV, where ε is 0.41 + 3.8i across c and −0.44 + 4.2i along c."]}, "run_times": {"this_property": ["r²SCAN single point with independent-particle optics (7 atoms, 512 k-points, 60 empty bands): 22 min on 4 vCPUs (AMD EPYC)."]}}